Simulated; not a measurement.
{"formula": "La4CoInTe", "space_group": "Cmcm", "property": "optical response and colour of a metal", "method": {"name": "r²SCAN", "program": "dft", "known_error": "In our tests on 21 metals, its reflectance near 633 nm missed the measured one by 4 percentage points in the median, but by 19 to 28 in copper, TiN and AuAl₂, and in an earlier test by 38 in VN."}, "notes": ["The spectrum is that of independent particles, without local fields or spin–orbit coupling. The free electrons' damping isn't calculated, but taken as 0.1 eV. The transitions between bands are smeared by 0.1 eV, and their lifetimes, which would smooth peaks and dips, are left out.", "A reflectance is a flat surface's at normal incidence, and the colour is that of its mirror reflection in daylight. They and ε are means over polarisations. The film is free-standing and has that mean ε, and the sunlight is AM1.5G. The sphere is far smaller than the wavelength, and a value for a range is a mean over photon energy.", "r²SCAN misplaces the f levels of La, so the transitions from or to them are unreliable.", "The lowest plasmon is taken as the first energy at which ε₁ rises through zero with an ε₂ under 2, or under 5 if that zero is sharp. The strongest peak of energy loss can lie far higher. Over 8 eV ε₁ often grazes zero, so the plasmon can be many eV wide, and another zero could have counted. Its energy hasn't been tested against measurement."], "structure": {"cell": {"a": 7.079, "b": 17.682, "c": 7.088}, "sites": [["La", "4c", 0, 0.0738, 0.25], ["La", "4c", 0, 0.4193, 0.25], ["La", "8d", 0.25, 0.25, 0], ["Co", "4c", 0, 0.252, 0.25], ["In", "4c", 0, 0.89, 0.25], ["Te", "4c", 0, 0.6096, 0.25]], "relaxed_in": "r²SCAN", "starting_structure": "a calculated one from the Alexandria database"}, "values": {"unscreened_plasma_energy_of_free_electrons_eV": 2.28, "least_unscreened_plasma_energy_over_polarisations_eV": 1.86, "polarisation_of_plasmon_and_onset": "along c", "lowest_plasmon_eV": 10.77, "interband_onset_eV": null, "reflectance_percent": {"450 nm": 39, "550 nm": 45, "633 nm": 47, "650 nm": 48}, "permittivity_at_633_nm": {"ε1": -0.25, "ε2": 13}, "interband_ε2": {"0.5 eV": 48, "0.75 eV": 34, "1 eV": 27, "1.25 eV": 23, "1.5 eV": 20, "2 eV": 13, "3 eV": 9.5, "5 eV": 8.7}, "plasmonic_quality_−ε1/ε2_at_633_nm": 0.02, "colour_CIELAB": {"L*": 73, "a*": 1, "b*": 6, "C*": 6}, "sunlight_absorbed_by_an_opaque_piece_percent": 49, "daylight_through_a_10_nm_film_percent": 36, "width_of_hyperbolic_range_eV": 0.0, "absorption_of_a_small_sphere_in_water_um2_per_um3": {"400 to 700 nm": 20, "700 to 1350 nm": 6.9}, "mean_interband_ε2_from_800_to_2500_nm": 28}, "ground_state": {"method": "r²SCAN", "program": "dft", "energy_above_hull_meV_per_atom": 60, "magnetic_order": "none"}, "notes_on_the_results": {"notes": ["The free electrons' plasma energy is 2.28 eV (2.3 along a, 1.9 along b and 2.6 along c). The plasmon is given for light polarised along c, where the crystal conducts best. That polarisation's ε₁ first rises through zero at 1.98 eV, but with an ε₂ of 13 that is too damped to count as a plasmon. The lowest zero that is sharp, or has little loss, is the plasmon at 10.77 eV.", "For light polarised along c, the ε₂ of the transitions between bands is already over 1 at 0.3 eV, the lowest energy that is looked at, so no onset is given. A clear window, in which it stays under 1 just above the plasmon, is looked for only where the plasmon lies under 5 eV.", "At 633 nm, by axis, ε is −1.8 + 15i along a, 1.2 + 12i along b and −0.16 + 13i along c. Depending on the polarisation, it reflects 51% along a, 44% along b and 47% along c, a contrast of 8 points by the unrounded values.", "The absorption of a small sphere of it in water has no strong, clear peak between 0.5 and 5 eV, but rises to 52 μm² per μm³ by 5 eV. The sphere's plasmon needs ε₁ near −3.5 and a small ε₂.", "From 0.79 eV to 1.64 eV, ε₁ is negative for one polarisation and positive for another, and that is the widest of several such stretches. But to count as hyperbolic it has to be larger in size than ε₂ in both, and no such range is 0.05 eV wide. Within that stretch it comes nearest at 1.04 eV, where ε is −5.2 + 27i along a, 5.3 + 21i along b and −3.3 + 29i along c."]}, "run_times": {"this_property": ["r²SCAN single point with independent-particle optics (14 atoms, 144 k-points, 36-point k-mesh for the optics, 317 bands, k·p interpolation between the k-points): 6.8 min on 4 vCPUs (Intel Xeon)."]}}